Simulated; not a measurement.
{"formula": "Co2NiP", "space_group": "I-4", "property": "relaxed structure and formation energy", "method": {"name": "r²SCAN", "program": "dft", "known_error": "On magnetic metals in our tests, it missed measured formation enthalpies by 0.08 eV per atom and volumes by 2% on average. Its competing phases and elements may have used any of our builds. Put on one zero, their energies agreed within 0.13 meV per atom in nine of ten, but about one magnetic run in fifty ended in another state."}, "notes": ["A learned potential took the relaxation's first steps, and DFT finished it. No distortion of lower symmetry was looked for, except any that an order of spins or orbitals brings, so the crystal may be unstable against one.", "The hull is built from a list of measured and predicted phases of these elements, in the same method. Most of those were relaxed by a learned potential and then loosely by DFT, which in a few left the potential's cell as it was.", "In our tests the cohesive energies of 22 transition metals missed by 0.4 eV per atom on average, and a compound carries its elements' errors in proportion.", "The states at the Fermi level are averaged over about 0.1 eV.", "A label such as Co1 counts that element's sites, in the structure's order.", "Our list of phases has no other structure of this formula, so none was compared.", "r²SCAN puts the magnetic metals Cr, Fe and Co too low in energy beside many of their compounds, so one that has been made can seem unstable, most of all where that element is among its competing phases. In our tests, the formation energies of CoSb, Co₂P, Zr₂Co, HfCo₂, FeGe, FeSi and Cr₃Si lay about 0.1 to 0.2 eV per atom above measured ones, but those of Pt's alloys with Cr or Fe (CrPt₃, FePt, FePt₃ and Fe₃Pt) lay about as far below.", "r²SCAN can give a metal moments that are too large, or that the real one lacks, and can choose the wrong order."], "caution": "Some of these results are doubtful; see the notes after them.", "structure": {"cell": {"a": 8.938, "c": 4.273}, "sites": [["Co", "8g", 0.0338, 0.1326, 0.226], ["Co", "8g", 0.0754, 0.6029, 0.0058], ["Ni", "8g", 0.1668, 0.7195, 0.4976], ["P", "8g", 0.0508, 0.2069, 0.736]], "relaxed_in": "r²SCAN", "before_relaxation": {"source": "a guess, made by putting other elements into another crystal's structure, and relaxing or resizing it with learned potentials", "space_group": "I-4", "cell": {"a": 8.958, "c": 4.276}, "sites": [["Co", "8g", 0.0312, 0.1354, 0.2278], ["Co", "8g", 0.0772, 0.6038, 0.0181], ["Ni", "8g", 0.1675, 0.7184, 0.5057], ["P", "8g", 0.0483, 0.2066, 0.7357]]}}, "values": {"formation_energy_eV_per_atom": -0.306, "energy_above_hull_meV_per_atom": 76, "cohesive_energy_eV_per_atom": 4.68, "band_gap_eV": 0.0, "states_at_fermi_level_per_eV_per_atom": 0.46, "unenhanced_sommerfeld_coefficient_mJ_per_K2_per_mol_of_atoms": 1.08, "density_g_per_cm3": 8.08, "volume_Å3_per_atom": 10.67, "magnetic_order": "ferrimagnetic", "kind_of_order_is_decided_in_this_method": false, "net_moment_μB_per_formula_unit": 1.12, "dimensions_of_bonding": 3, "is_polar": false, "nearest_neighbours_Å": {"Co–P": 2.2, "Ni–P": 2.2}, "neighbours": {"Co1": "4 P (1 at 2.20, 1 at 2.26 and 2 at 2.28 Å), 4 Co (1 at 2.45, 2 at 2.59 and 1 at 2.73 Å) and 3 Ni (1 at 2.51, 1 at 2.52 and 1 at 2.62 Å)", "Co2": "2 P at 2.25 and 2.34 Å, 6 Co (1 at 2.28 and 5 at 2.64 to 2.73 Å) and 5 Ni at 2.48 to 2.80 Å", "Ni": "3 P (1 at 2.20, 1 at 2.29 and 1 at 2.31 Å), 8 Co at 2.48 to 2.80 Å and 2 Ni at 2.66 Å", "P": "3 Ni (1 at 2.20, 1 at 2.29 and 1 at 2.31 Å) and 6 Co at 2.20 to 2.34 Å"}, "lowest_mixture_of_other_formulas": [{"formula": "CoNiP", "space_group": "P-62m", "share_of_atoms": 0.75, "formation_energy_eV_per_atom": -0.51, "structure_is_from": "the Materials Project"}, {"formula": "Co", "share_of_atoms": 0.25}], "energy_above_that_mixture_meV_per_atom": 76}, "notes_on_the_results": {"notes": ["Through its 4 P, Co1 shares edges with 5 Co and 2 Ni, and corners with 10 Co (Co–P–Co 74 to 145°) and 8 Ni. Through its 2 P, Co2 shares an edge with 1 Ni, and corners with 10 Co (Co–P–Co 72 to 144°) and 4 Ni. Through its 3 P, Ni shares edges with 3 Co, and corners with 12 Co and 6 Ni (Ni–P–Ni 72 to 132°).", "The formation energy is relative to ferromagnetic fcc Co (lower in r²SCAN than its usual form), ferromagnetic fcc Ni and black P (measured enthalpies usually start from red P or else from white P, which lies higher).", "The relaxed crystal is itself among the listed phases, one built by analogy with a form of Fe₂NiP.", "The magnetic order is undecided, since the lowest states are too close to rank with confidence."]}, "run_times": {"relaxation_and_ground_state": ["The learned potential PET-OMat, first guess at the structure, which DFT may not use (16 atoms): 11 s on 4 vCPUs (AMD EPYC).", "r²SCAN single point, 4 runs (16 atoms): from 27 s (180 k-points, light settings) to 56 s (180 k-points, spin-polarised, light settings) on 4 vCPUs (Intel Xeon), summing to 2.8 min.", "r²SCAN single point, 39 runs (spin-polarised): from 23 s (16 atoms, 192 k-points, light settings) to 4.3 min (32 atoms, 324 k-points) on 16 vCPUs, summing to 48 min.", "r²SCAN relaxation, 4 runs (spin-polarised): from 65 s (16 atoms, 320 k-points, 6 steps) to 9.3 min (32 atoms, 120 k-points, 7 steps) on 16 vCPUs (Intel Xeon), summing to 19 min.", "r²SCAN single point, 8 runs (16 atoms, 180 k-points, spin-polarised, light settings): 2.2 to 26 min each on 16 vCPUs (Intel Xeon), summing to 91 min.", "r²SCAN single point with band energies (16 atoms, 648 k-points, bands at 193 k-points, spin-polarised): 85 s on 16 vCPUs (Intel Xeon).", "Together these used 43 vCPU-hours."]}}